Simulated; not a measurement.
{"formula": "Cu2HgSiSe2S2", "space_group": "Fmm2", "property": "point defect", "of": {"defect": "P on Si's site"}, "method": {"name": "HSE06 supercell at one k-point, with the atoms held where r²SCAN left them after a search in PBEsol, and corrected for its size", "program": "VASP 6.6.1, with our DFT code for the band gap and the permittivities, and pydefect 0.10.1 for the correction"}, "notes": ["VASP then ran HSE06 on three of the defect's structures and on the perfect cell, with the atoms held. Those are the states that were stable in r²SCAN or might become so, and the hybrid hasn't tested any other charge. The valence-band top is the perfect cell's highest level, moved by r²SCAN's step from its k-point to the true top, and the gap of 1.3 eV is HSE06's by our DFT code. These values leave out spin–orbit coupling, which hardly changes the ground state's gap.", "Only the nearest neighbours are listed, so longer bonds may be left out.", "A shallow level's depth isn't the hybrid's own, since the model takes its mass and permittivity from the study in r²SCAN.", "The remaining notes are on the crystal's structure and ground state.", "r²SCAN puts Cu's and Ag's filled d levels too high, so such a compound's gap is typically 0.6 to 1.1 eV too narrow, and can close."], "caution": "Some of these results are doubtful; see the notes after them.", "values": {"host_band_gap_eV": 1.32, "stable_charges": [1, 0], "transition_levels": [{"charges": "+1/0", "above_valence_band_eV": 1.3, "below_conduction_band_eV": 0.01, "kind": "shallow donor"}]}, "structure": {"cell": {"a": 7.92, "b": 7.962, "c": 10.574}, "sites": [["Cu", "8b", 0.25, 0.25, 0], ["Hg", "4a", 0, 0, 0.2376], ["Si", "4a", 0, 0, 0.7272], ["Se", "8c", 0, 0.2195, 0.8681], ["S", "8d", 0.2167, 0, 0.6043]], "relaxed_in": "r²SCAN", "starting_structure": "a calculated one from the Open Quantum Materials Database"}, "ground_state": {"method": "r²SCAN", "program": "our DFT code", "energy_above_hull_meV_per_atom": 23, "magnetic_order": "none"}, "notes_on_the_results": {"notes": ["Charges from +1 to −1 were calculated, in a supercell of 48 atoms whose images lie 10.3 Å apart. There, at one mean-value k-point, away from Γ, VASP relaxed twelve defect structures with PBEsol, and then, with r²SCAN, the best at each charge that the defect held. A relaxation stops, often at its first step in the second functional, once it is predicted to gain under 4 meV more in the first or 8 meV in the second, and that gain is counted. One that runs out of steps may have up to 50 meV left. The size correction (after Kumagai and Oba) uses a static permittivity of 10.9 to 17.2 by axis, from our DFT code's perturbation theory with r²SCAN. That functional gives this crystal a direct gap of only 0.53 eV, so the permittivity is a rough one, from a coarse k-mesh that avoids the points of high symmetry.", "As the Fermi level rises through the gap, the defect's charge goes from +1 to 0. (+1/0) is shallow: no deeper state of its electron was found, and a hydrogen-like model with a calculated band mass of 0.17 free-electron masses binds it by roughly 0.012 eV. No negative state was found to be stable in the gap (though the crossing (+1/−1) lies only 0.11 eV inside the conduction band).", "Counting from the valence-band top, the study from r²SCAN's energies, in the same gap, has (+1/0) shallow, about 0.012 eV from the conduction-band bottom by a hydrogen-like model.", "At a charge of +1, it has 2 S at 2.09 to 2.13 Å and 2 Se at 2.27 to 2.30 Å, where Si had 2 S at 2.15 Å and 2 Se at 2.30 Å."], "on_the_method": {"known_error": "Twenty donors' levels were 0.13 eV from measured ones on average, but the eight deeper than 0.1 eV were 0.3 off and the worst 1.2."}}, "run_times": {"this_property": ["Our DFT code, r²SCAN single point (8 atoms, 4×4×4 k-mesh): 5 s on 4 vCPUs (AMD EPYC).", "Our DFT code, HSE06 single point with band energies (8 atoms, 5×5×5 k-mesh, bands at 2 k-points): 83 s on 16 vCPUs (AMD EPYC).", "Our DFT code, r²SCAN single point with band energies (8 atoms, 5×5×5 k-mesh, bands at 4 k-points): 11 s on 4 vCPUs (AMD EPYC).", "Our DFT code, r²SCAN DFPT permittivity and Born charges with their ground state (8 atoms, 4×4×4 k-mesh): 7.1 min on 4 vCPUs (AMD EPYC).", "Our DFT code, r²SCAN DFPT Γ-point phonons with their ground state (8 atoms, 4×4×4 k-mesh): 27 s on 16 vCPUs (AMD EPYC).", "pydefect, finite-size charge corrections, 13 runs: 2 to 5 s each on 4 vCPUs (AMD EPYC), summing to 30 s.", "Its runs, timed or not, include those on the perfect crystal, and the semilocal search for the defect's structures."]}}